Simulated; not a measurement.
{"formula": "Ba2Pd6SiB", "space_group": "R-3m", "property": "plasma frequency and Fermi velocity", "method": {"name": "r²SCAN", "program": "The DFT code and BoltzTraP2 26.3.1", "known_error": "In our tests on 28 metals, its plasma frequencies missed the measured ones by 13% in the median and were mostly too high, most of all in the magnets Fe and FeSn, at 1.7 and 2.6 times the measured."}, "notes": ["BoltzTraP2 interpolated the bands from 1024 irreducible k-points. The sums over the Fermi surface are at 300 K, without spin–orbit coupling. The plasma frequency is Drude's, unscreened. All electrons are taken to have one mean free path λ, which isn't calculated. Correlations that make electrons heavier are left out."], "structure": {"cell": {"a": 6.077, "c": 17.904}, "sites": [["Ba", "6c", 0, 0, 0.2804], ["Pd", "18h", 0.153, 0.847, 0.1083], ["Si", "3a", 0, 0, 0], ["B", "3b", 0, 0, 0.5]], "relaxed_in": "r²SCAN", "starting_structure": "a calculated one from the Alexandria database"}, "values": {"plasma_frequency_eV": 2.76, "rms_fermi_velocity_1e5_m_per_s": 3.31, "resistivity_times_mean_free_path_1e-16_ohm_m2": 24.2, "lowest_plasma_frequency_eV": 2.2, "highest_plasma_frequency_eV": 3.01, "resistivity_times_mean_free_path_along_best_axis_1e-16_ohm_m2": 20.2, "resistivity_times_mean_free_path_along_worst_axis_1e-16_ohm_m2": 39.9}, "ground_state": {"method": "r²SCAN", "program": "dft", "energy_above_hull_meV_per_atom": 50, "magnetic_order": "none"}, "notes_on_the_results": {"notes": ["The plasma frequency is 3.01 eV in the ab plane and 2.20 along c, with a root mean square of 2.76. On their own k-mesh, these sums have 0.51 states per eV and atom at the Fermi level.", "The resistivity times λ is 20.2 × 10⁻¹⁶ Ω m² in the ab plane and 39.9 along c, with a harmonic mean of 24.2."]}, "run_times": {"this_property": ["r²SCAN single point with band energies (10 atoms, 245 k-points, bands at 49 k-points): 21 s on 4 vCPUs (AMD EPYC).", "r²SCAN single point with band energies, 6 runs (10 atoms, 245 k-points): from 10 s (bands at 146 k-points) to 31 s (bands at 1,024 k-points) on 16 vCPUs (AMD EPYC), summing to 1.9 min.", "BoltzTraP2, band interpolation and Boltzmann transport, 4 runs (10 atoms, 5 bands): from 4 s (146 irreducible k-points) to 10 s (1,024 irreducible k-points) on 4 vCPUs (AMD EPYC), summing to 25 s.", "Together these used 33 vCPU-minutes."]}}